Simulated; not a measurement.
{"material": "amorphous Y₀.₇Al₀.₃O₁.₂₉N₀.₁₄ on 4H-SiC", "family": "amorphous insulators on GaN and silicon carbide", "design": {"channel": "4H-SiC", "host": "Y", "guest": "Al", "share": 0.3, "nitrogen": 0.1}, "what": "one periodic stack of amorphous Y₀.₇Al₀.₃O₁.₂₉N₀.₁₄ and 4H-SiC(0001), with two interfaces", "formula": "Al12Y29C120H24N7O63Si120", "method": "Quenched from the melt with the learned potential PET-MAD, and partly relaxed in r²SCAN with the channel's inner planes held. The barriers use this stack's line-up, HSE06 edges for the channel, and dielectric-dependent PBE0 edges for the vibrating glass. The channel is two mirrored halves, whose backs are capped with hydrogen and face each other across a gap.", "check_against_measurements": {"summary": "Barriers for holes were compared with 18 photoemission values from three groups, mostly of simple oxides on GaN. A change of insulator within one group's values was 0.63 eV off, against 1.03 eV for predicting no change, but among the metal oxides alone it was hardly better than predicting no change. Barriers for electrons failed the same check (1.6 eV off, no better than no change), and oxynitrides, the interface's own dipole and the other properties are unchecked.", "properties": {"barrier for holes": {"bar": "missed, with an error in a change of 0.63 eV, where 0.5 was allowed and predicting no change gives 1.03", "least_change_taken_as_resolved": "0.65 eV"}}, "failed": {"barrier for electrons": "an error in a change of 1.63 eV, against a bar of 0.50 and 1.60 for predicting no change"}}, "known_limit": "Against 12 measured cases on GaN and SiC, ten of this method's conduction edges were within about 0.8 eV, as often high as low. MgO's was about 3 eV too low, and that of an oxide of Al and Ti 1.5 eV too high. So a change in the barrier for electrons between insulators was no better than predicting none.", "caveats": ["By our own rule, a cell is partly crystallised if its cations' strongest Bragg peak is over half a perfect crystal's. Glassy ones have 0.15 to 0.4 of it, and some lie between.", "The hybrid's gaps of these glasses can miss those of real films by about 2 eV either way. Silica's is 9.9 eV against a measured 8.9 (Afanas'ev and Stesmans, 2000), and MgO's barriers on GaN are 2.3 eV for holes and 0.1 for electrons, against a measured 1.2 and 2.8 (Supardan and colleagues, 2019)."], "quench_ps": 13.8, "partly_crystallised": false, "strongest_bragg_peak_of_the_cations": 0.231, "barriers_ev": {"electrons": 0.435, "holes": 1.509}, "r2scan_gap_at_one_k_point_ev": 1.616, "largest_force_left_ev_angstrom": 0.312, "structure_from_learned_potential": {"lattice_angstrom": [[9.228, 5.328, 0.0], [-9.228, 5.328, 0.0], [0.0, 0.0, 45.511]], "sites_fractional": [["Si", 0.9963, 0.5017, 0.6041], ["Si", 0.1676, 0.8337, 0.6028], ["Si", 0.0093, 0.0075, 0.6018], ["Si", 0.1794, 0.337, 0.601], ["Si", 0.3294, 0.6637, 0.6033], ["Si", 0.3392, 0.1749, 0.6012], ["Si", 0.5073, 0.509, 0.6028], ["Si", 0.6676, 0.838, 0.6041], ["Si", 0.5011, 0.0062, 0.6063], ["Si", 0.6695, 0.3407, 0.5982], ["Si", 0.8361, 0.6766, 0.6043], ["Si", 0.8411, 0.1692, 0.6033], ["C", 0.1652, 0.6665, 0.5888], ["C", 0.3357, 0.0032, 0.5894], ["C", 0.1724, 0.1702, 0.5867], ["C", 0.3398, 0.5055, 0.5876], ["C", 0.4993, 0.8368, 0.5905], ["C", 0.5034, 0.3403, 0.5871], ["C", 0.6715, 0.6748, 0.5889], ["C", 0.8362, 0.0019, 0.589], ["C", 0.6712, 0.1696, 0.5896], ["C", 0.8355, 0.509, 0.5883], ["C", 0.0032, 0.8369, 0.5885], ["C", 0.0061, 0.3368, 0.5894], ["Si", 0.1662, 0.6663, 0.5474], ["Si", 0.3337, 0.9999, 0.5476], ["Si", 0.1674, 0.1669, 0.5462], ["Si", 0.3346, 0.5013, 0.5468], ["Si", 0.4997, 0.8341, 0.5482], ["Si", 0.5006, 0.3347, 0.5462], ["Si", 0.6676, 0.6684, 0.5474], ["Si", 0.8334, 0.0, 0.5474], ["Si", 0.6672, 0.1668, 0.5474], ["Si", 0.8338, 0.502, 0.5469], ["Si", 0.0003, 0.8335, 0.5472], ["Si", 0.0011, 0.334, 0.5476], ["C", 0.1667, 0.5, 0.5331], ["C", 0.3333, 0.8333, 0.5331], ["C", 0.1667, 1.0, 0.5331], ["C", 0.3333, 0.3333, 0.5331], ["C", 0.5, 0.6667, 0.5331], ["C", 0.5, 0.1667, 0.5331], ["C", 0.6667, 0.5, 0.5331], ["C", 0.8333, 0.8333, 0.5331], ["C", 0.6667, 1.0, 0.5331], ["C", 0.8333, 0.3333, 0.5331], ["C", 0.0, 0.6667, 0.5331], ["C", 0.0, 0.1667, 0.5331], ["Si", 0.1667, 0.5, 0.4915], ["Si", 0.3333, 0.8333, 0.4915], ["Si", 0.1667, 1.0, 0.4915], ["Si", 0.3333, 0.3333, 0.4915], ["Si", 0.5, 0.6667, 0.4915], ["Si", 0.5, 0.1667, 0.4915], ["Si", 0.6667, 0.5, 0.4915], ["Si", 0.8333, 0.8333, 0.4915], ["Si", 0.6667, 1.0, 0.4915], ["Si", 0.8333, 0.3333, 0.4915], ["Si", 0.0, 0.6667, 0.4915], ["Si", 0.0, 0.1667, 0.4915], ["C", 0.1667, 0.6667, 0.4776], ["C", 0.3333, 0.0, 0.4776], ["C", 0.1667, 0.1667, 0.4776], ["C", 0.3333, 0.5, 0.4776], ["C", 0.5, 0.8333, 0.4776], ["C", 0.5, 0.3333, 0.4776], ["C", 0.6667, 0.6667, 0.4776], ["C", 0.8333, 0.0, 0.4776], ["C", 0.6667, 0.1667, 0.4776], ["C", 0.8333, 0.5, 0.4776], ["C", 0.0, 0.8333, 0.4776], ["C", 0.0, 0.3333, 0.4776], ["Si", 0.1667, 0.6667, 0.4362], ["Si", 0.3333, 0.0, 0.4362], ["Si", 0.1667, 0.1667, 0.4362], ["Si", 0.3333, 0.5, 0.4362], ["Si", 0.5, 0.8333, 0.4362], ["Si", 0.5, 0.3333, 0.4362], ["Si", 0.6667, 0.6667, 0.4362], ["Si", 0.8333, 0.0, 0.4362], ["Si", 0.6667, 0.1667, 0.4362], ["Si", 0.8333, 0.5, 0.4362], ["Si", 0.0, 0.8333, 0.4362], ["Si", 0.0, 0.3333, 0.4362], ["C", 1.0, 0.5, 0.4225], ["C", 0.1667, 0.8333, 0.4225], ["C", 0.0, 0.0, 0.4225], ["C", 0.1667, 0.3333, 0.4225], ["C", 0.3333, 0.6667, 0.4225], ["C", 0.3333, 0.1667, 0.4225], ["C", 0.5, 0.5, 0.4225], ["C", 0.6667, 0.8333, 0.4225], ["C", 0.5, 1.0, 0.4225], ["C", 0.6667, 0.3333, 0.4225], ["C", 0.8333, 0.6667, 0.4225], ["C", 0.8333, 0.1667, 0.4225], ["Si", 1.0, 0.5, 0.3808], ["Si", 0.1667, 0.8333, 0.3808], ["Si", 0.0, 0.0, 0.3808], ["Si", 0.1667, 0.3333, 0.3808], ["Si", 0.3333, 0.6667, 0.3808], ["Si", 0.3333, 0.1667, 0.3808], ["Si", 0.5, 0.5, 0.3808], ["Si", 0.6667, 0.8333, 0.3808], ["Si", 0.5, 1.0, 0.3808], ["Si", 0.6667, 0.3333, 0.3808], ["Si", 0.8333, 0.6667, 0.3808], ["Si", 0.8333, 0.1667, 0.3808], ["C", 0.1667, 0.6667, 0.367], ["C", 0.3333, 0.0, 0.367], ["C", 0.1667, 0.1667, 0.367], ["C", 0.3333, 0.5, 0.367], ["C", 0.5, 0.8333, 0.367], ["C", 0.5, 0.3333, 0.367], ["C", 0.6667, 0.6667, 0.367], ["C", 0.8333, 0.0, 0.367], ["C", 0.6667, 0.1667, 0.367], ["C", 0.8333, 0.5, 0.367], ["C", 0.0, 0.8333, 0.367], ["C", 0.0, 0.3333, 0.367], ["H", 0.1667, 0.6667, 0.3435], ["H", 0.3333, 0.0, 0.3435], ["H", 0.1667, 0.1667, 0.3435], ["H", 0.3333, 0.5, 0.3435], ["H", 0.5, 0.8333, 0.3435], ["H", 0.5, 0.3333, 0.3435], ["H", 0.6667, 0.6667, 0.3435], ["H", 0.8333, 0.0, 0.3435], ["H", 0.6667, 0.1667, 0.3435], ["H", 0.8333, 0.5, 0.3435], ["H", 0.0, 0.8333, 0.3435], ["H", 0.0, 0.3333, 0.3435], ["Si", 0.9995, 0.499, 0.9998], ["Si", 0.1652, 0.8322, 0.0004], ["Si", 0.9976, 0.0003, 0.9998], ["Si", 0.1652, 0.3299, 0.9983], ["Si", 0.3287, 0.6681, 0.0013], ["Si", 0.3295, 0.1648, 0.9978], ["Si", 0.4965, 0.5042, 0.9965], ["Si", 0.6637, 0.8329, 0.9999], ["Si", 0.4988, 0.9984, 0.0042], ["Si", 0.6637, 0.3348, 0.0007], ["Si", 0.8328, 0.6676, 0.0005], ["Si", 0.8327, 0.1687, 0.0006], ["C", 0.1636, 0.6669, 0.0147], ["C", 0.3305, 0.0001, 0.0136], ["C", 0.1657, 0.1655, 0.0132], ["C", 0.3299, 0.4993, 0.0127], ["C", 0.4989, 0.8315, 0.0153], ["C", 0.4957, 0.3349, 0.0119], ["C", 0.6651, 0.6667, 0.013], ["C", 0.8303, 0.0003, 0.0132], ["C", 0.6668, 0.1691, 0.0149], ["C", 0.8315, 0.4999, 0.0137], ["C", 0.9994, 0.8343, 0.0138], ["C", 0.0002, 0.3323, 0.0134], ["Si", 0.166, 0.6666, 0.0557], ["Si", 0.3321, 0.0002, 0.0555], ["Si", 0.1669, 0.1668, 0.0549], ["Si", 0.3326, 0.4993, 0.0546], ["Si", 0.5001, 0.8325, 0.0562], ["Si", 0.4988, 0.334, 0.0544], ["Si", 0.666, 0.6662, 0.0549], ["Si", 0.8328, 1.0, 0.0552], ["Si", 0.6674, 0.1677, 0.056], ["Si", 0.8329, 0.5, 0.0553], ["Si", 0.0, 0.8336, 0.0554], ["Si", 0.0005, 0.3332, 0.0551], ["C", 0.1667, 0.5, 0.069], ["C", 0.3333, 0.8333, 0.069], ["C", 0.1667, 1.0, 0.069], ["C", 0.3333, 0.3333, 0.069], ["C", 0.5, 0.6667, 0.069], ["C", 0.5, 0.1667, 0.069], ["C", 0.6667, 0.5, 0.069], ["C", 0.8333, 0.8333, 0.069], ["C", 0.6667, 1.0, 0.069], ["C", 0.8333, 0.3333, 0.069], ["C", 0.0, 0.6667, 0.069], ["C", 0.0, 0.1667, 0.069], ["Si", 0.1667, 0.5, 0.1106], ["Si", 0.3333, 0.8333, 0.1106], ["Si", 0.1667, 1.0, 0.1106], ["Si", 0.3333, 0.3333, 0.1106], ["Si", 0.5, 0.6667, 0.1106], ["Si", 0.5, 0.1667, 0.1106], ["Si", 0.6667, 0.5, 0.1106], ["Si", 0.8333, 0.8333, 0.1106], ["Si", 0.6667, 1.0, 0.1106], ["Si", 0.8333, 0.3333, 0.1106], ["Si", 0.0, 0.6667, 0.1106], ["Si", 0.0, 0.1667, 0.1106], ["C", 0.1667, 0.6667, 0.1245], ["C", 0.3333, 0.0, 0.1245], ["C", 0.1667, 0.1667, 0.1245], ["C", 0.3333, 0.5, 0.1245], ["C", 0.5, 0.8333, 0.1245], ["C", 0.5, 0.3333, 0.1245], ["C", 0.6667, 0.6667, 0.1245], ["C", 0.8333, 0.0, 0.1245], ["C", 0.6667, 0.1667, 0.1245], ["C", 0.8333, 0.5, 0.1245], ["C", 0.0, 0.8333, 0.1245], ["C", 0.0, 0.3333, 0.1245], ["Si", 0.1667, 0.6667, 0.166], ["Si", 0.3333, 0.0, 0.166], ["Si", 0.1667, 0.1667, 0.166], ["Si", 0.3333, 0.5, 0.166], ["Si", 0.5, 0.8333, 0.166], ["Si", 0.5, 0.3333, 0.166], ["Si", 0.6667, 0.6667, 0.166], ["Si", 0.8333, 0.0, 0.166], ["Si", 0.6667, 0.1667, 0.166], ["Si", 0.8333, 0.5, 0.166], ["Si", 0.0, 0.8333, 0.166], ["Si", 0.0, 0.3333, 0.166], ["C", 1.0, 0.5, 0.1797], ["C", 0.1667, 0.8333, 0.1797], ["C", 0.0, 0.0, 0.1797], ["C", 0.1667, 0.3333, 0.1797], ["C", 0.3333, 0.6667, 0.1797], ["C", 0.3333, 0.1667, 0.1797], ["C", 0.5, 0.5, 0.1797], ["C", 0.6667, 0.8333, 0.1797], ["C", 0.5, 1.0, 0.1797], ["C", 0.6667, 0.3333, 0.1797], ["C", 0.8333, 0.6667, 0.1797], ["C", 0.8333, 0.1667, 0.1797], ["Si", 1.0, 0.5, 0.2213], ["Si", 0.1667, 0.8333, 0.2213], ["Si", 0.0, 0.0, 0.2213], ["Si", 0.1667, 0.3333, 0.2213], ["Si", 0.3333, 0.6667, 0.2213], ["Si", 0.3333, 0.1667, 0.2213], ["Si", 0.5, 0.5, 0.2213], ["Si", 0.6667, 0.8333, 0.2213], ["Si", 0.5, 1.0, 0.2213], ["Si", 0.6667, 0.3333, 0.2213], ["Si", 0.8333, 0.6667, 0.2213], ["Si", 0.8333, 0.1667, 0.2213], ["C", 0.1667, 0.6667, 0.2352], ["C", 0.3333, 0.0, 0.2352], ["C", 0.1667, 0.1667, 0.2352], ["C", 0.3333, 0.5, 0.2352], ["C", 0.5, 0.8333, 0.2352], ["C", 0.5, 0.3333, 0.2352], ["C", 0.6667, 0.6667, 0.2352], ["C", 0.8333, 0.0, 0.2352], ["C", 0.6667, 0.1667, 0.2352], ["C", 0.8333, 0.5, 0.2352], ["C", 0.0, 0.8333, 0.2352], ["C", 0.0, 0.3333, 0.2352], ["H", 0.1667, 0.6667, 0.2587], ["H", 0.3333, 0.0, 0.2587], ["H", 0.1667, 0.1667, 0.2587], ["H", 0.3333, 0.5, 0.2587], ["H", 0.5, 0.8333, 0.2587], ["H", 0.5, 0.3333, 0.2587], ["H", 0.6667, 0.6667, 0.2587], ["H", 0.8333, 0.0, 0.2587], ["H", 0.6667, 0.1667, 0.2587], ["H", 0.8333, 0.5, 0.2587], ["H", 0.0, 0.8333, 0.2587], ["H", 0.0, 0.3333, 0.2587], ["Al", 0.4412, 0.133, 0.7802], ["O", 0.6666, 0.8422, 0.6405], ["O", 0.7076, 0.9626, 0.8556], ["O", 0.0266, 0.0216, 0.637], ["O", 0.8429, 0.5651, 0.857], ["Al", 0.3706, 0.351, 0.809], ["Y", 0.7308, 0.1415, 0.8815], ["N", 0.0035, 0.5061, 0.9628], ["O", 0.9104, 0.3061, 0.8401], ["O", 0.1947, 0.4131, 0.7018], ["O", 0.6623, 0.4681, 0.9023], ["O", 0.6526, 0.8237, 0.9632], ["Y", 0.012, 0.3497, 0.9347], ["O", 0.8973, 0.069, 0.9033], ["O", 0.281, 0.6551, 0.7608], ["Y", 0.1418, 0.1255, 0.9263], ["Y", 0.4804, 0.9201, 0.7375], ["O", 0.1334, 0.3782, 0.8897], ["O", 0.2006, 0.9057, 0.8332], ["O", 0.0449, 0.7929, 0.7799], ["O", 0.9741, 0.9323, 0.8491], ["O", 0.511, 0.7656, 0.7105], ["Y", 0.4939, 0.3444, 0.9327], ["Y", 0.6418, 0.9868, 0.8102], ["O", 0.4261, 0.827, 0.8253], ["Y", 0.0489, 0.3587, 0.6613], ["O", 0.0212, 0.8665, 0.6922], ["Y", 0.0222, 0.287, 0.7999], ["O", 0.4553, 0.7559, 0.9148], ["O", 0.3413, 0.1685, 0.808], ["O", 0.4671, 0.4449, 0.7195], ["Al", 0.6525, 0.1572, 0.9519], ["Y", 0.0851, 0.9881, 0.806], ["Y", 0.9942, 0.6709, 0.6697], ["O", 0.0198, 0.6484, 0.7218], ["Y", 0.497, 0.6292, 0.7483], ["O", 0.0834, 0.0476, 0.7568], ["Y", 0.8698, 0.9109, 0.6686], ["O", 0.9767, 0.6452, 0.9117], ["O", 0.2455, 0.1554, 0.6969], ["Al", 0.2721, 0.3603, 0.8711], ["N", 0.505, 0.0218, 0.644], ["Al", 0.4809, 0.6784, 0.9469], ["O", 0.1614, 0.8202, 0.9635], ["O", 0.6084, 0.8684, 0.7697], ["Al", 0.8326, 0.5035, 0.8935], ["O", 0.8526, 0.6771, 0.964], ["O", 0.5551, 0.4437, 0.8218], ["Al", 0.8489, 0.19, 0.7173], ["Al", 0.5421, 0.3276, 0.7224], ["Al", 0.8494, 0.9449, 0.8716], ["N", 0.9687, 0.4907, 0.6409], ["Y", 0.6256, 0.5722, 0.8639], ["O", 0.3376, 0.9463, 0.7705], ["Y", 0.8611, 0.6113, 0.7568], ["O", 0.1411, 0.6072, 0.8542], ["N", 0.493, 0.5199, 0.9588], ["O", 0.6536, 0.3152, 0.9641], ["O", 0.5973, 0.1885, 0.8539], ["Al", 0.761, 0.2805, 0.7606], ["O", 0.82, 0.1765, 0.9634], ["Y", 0.6929, 0.2483, 0.6588], ["Y", 0.3701, 0.0973, 0.8598], ["Y", 0.3616, 0.8845, 0.932], ["O", 0.5102, 0.0041, 0.9684], ["Y", 0.2929, 0.0234, 0.6671], ["O", 0.6749, 0.1294, 0.7316], ["Y", 0.8336, 0.8346, 0.9323], ["O", 0.3036, 0.893, 0.887], ["O", 0.1639, 0.8278, 0.6389], ["O", 0.3545, 0.1973, 0.6363], ["Y", 0.2273, 0.7585, 0.7998], ["O", 0.7389, 0.7194, 0.751], ["N", 0.9497, 0.2764, 0.7521], ["O", 0.1537, 0.3111, 0.9621], ["O", 0.8442, 0.696, 0.6404], ["N", 0.6266, 0.1787, 0.7904], ["O", 0.8885, 0.45, 0.7857], ["O", 0.8942, 0.0563, 0.7993], ["Y", 0.3794, 0.3667, 0.6705], ["O", 0.2035, 0.3361, 0.6362], ["Y", 0.1565, 0.9094, 0.7323], ["O", 0.9886, 0.9985, 0.9642], ["Y", 0.4706, 0.8149, 0.666], ["O", 0.217, 0.3095, 0.833], ["O", 0.3234, 0.1589, 0.9614], ["Y", 0.7311, 0.368, 0.8228], ["O", 0.8463, 0.1713, 0.6394], ["O", 0.58, 0.1115, 0.9172], ["O", 0.7067, 0.3947, 0.7411], ["O", 0.048, 0.9166, 0.9102], ["O", 0.5168, 0.5128, 0.6379], ["Al", 0.0316, 0.429, 0.8664], ["Y", 0.0569, 0.7939, 0.8709], ["O", 0.3187, 0.4052, 0.7769], ["Y", 0.3736, 0.7292, 0.8677], ["O", 0.4114, 0.1993, 0.7471], ["Y", 0.8377, 0.9559, 0.7531], ["O", 0.8617, 0.0396, 0.7065], ["O", 0.8784, 0.3251, 0.6925], ["O", 0.7527, 0.771, 0.8881], ["O", 0.3155, 0.648, 0.639], ["N", 0.3258, 0.2454, 0.8922], ["O", 0.3253, 0.8979, 0.7024], ["Al", 0.0016, 0.662, 0.9493], ["O", 0.4121, 0.5439, 0.8669], ["Y", 0.2294, 0.2613, 0.7353], ["Y", 0.1054, 0.506, 0.7327], ["O", 0.3405, 0.6898, 0.9656], ["O", 0.8871, 0.373, 0.8953], ["O", 0.5463, 0.285, 0.6854]]}, "structure_after_r2scan": {"lattice_angstrom": [[9.228, 5.328, 0.0], [-9.228, 5.328, 0.0], [0.0, 0.0, 45.511]], "sites_fractional": [["Si", 0.9942, 0.4951, 0.6044], ["Si", 0.1677, 0.833, 0.6029], ["Si", 0.0045, 0.002, 0.6028], ["Si", 0.1768, 0.3332, 0.6011], ["Si", 0.3281, 0.6609, 0.6033], ["Si", 0.3339, 0.1672, 0.6012], ["Si", 0.5052, 0.505, 0.6033], ["Si", 0.6686, 0.8336, 0.604], ["Si", 0.5018, 0.9996, 0.6059], ["Si", 0.6684, 0.3371, 0.5931], ["Si", 0.8373, 0.6729, 0.6045], ["Si", 0.8423, 0.1657, 0.6022], ["C", 0.1633, 0.6637, 0.5893], ["C", 0.3366, 0.0002, 0.5893], ["C", 0.1687, 0.1654, 0.5872], ["C", 0.3385, 0.502, 0.588], ["C", 0.4999, 0.8324, 0.5904], ["C", 0.5005, 0.3355, 0.5877], ["C", 0.6707, 0.6694, 0.5894], ["C", 0.8344, 0.9981, 0.5886], ["C", 0.6707, 0.1682, 0.5899], ["C", 0.8349, 0.505, 0.5883], ["C", 0.0027, 0.8344, 0.5888], ["C", 0.0057, 0.3343, 0.5888], ["Si", 0.1659, 0.6657, 0.5477], ["Si", 0.3332, 0.9989, 0.5475], ["Si", 0.1662, 0.1655, 0.5466], ["Si", 0.3346, 0.5011, 0.547], ["Si", 0.4993, 0.8327, 0.5481], ["Si", 0.4993, 0.334, 0.5458], ["Si", 0.6675, 0.6679, 0.5476], ["Si", 0.8338, 0.9992, 0.5473], ["Si", 0.6669, 0.1659, 0.5465], ["Si", 0.8346, 0.5024, 0.5462], ["Si", 0.0002, 0.8336, 0.5474], ["Si", 0.002, 0.3339, 0.5473], ["C", 0.1667, 0.5, 0.5331], ["C", 0.3333, 0.8333, 0.5331], ["C", 0.1667, 1.0, 0.5331], ["C", 0.3333, 0.3333, 0.5331], ["C", 0.5, 0.6667, 0.5331], ["C", 0.5, 0.1667, 0.5331], ["C", 0.6667, 0.5, 0.5331], ["C", 0.8333, 0.8333, 0.5331], ["C", 0.6667, 1.0, 0.5331], ["C", 0.8333, 0.3333, 0.5331], ["C", 0.0, 0.6667, 0.5331], ["C", 0.0, 0.1667, 0.5331], ["Si", 0.1667, 0.5, 0.4915], ["Si", 0.3333, 0.8333, 0.4915], ["Si", 0.1667, 1.0, 0.4915], ["Si", 0.3333, 0.3333, 0.4915], ["Si", 0.5, 0.6667, 0.4915], ["Si", 0.5, 0.1667, 0.4915], ["Si", 0.6667, 0.5, 0.4915], ["Si", 0.8333, 0.8333, 0.4915], ["Si", 0.6667, 1.0, 0.4915], ["Si", 0.8333, 0.3333, 0.4915], ["Si", 0.0, 0.6667, 0.4915], ["Si", 0.0, 0.1667, 0.4915], ["C", 0.1667, 0.6667, 0.4776], ["C", 0.3333, 0.0, 0.4776], ["C", 0.1667, 0.1667, 0.4776], ["C", 0.3333, 0.5, 0.4776], ["C", 0.5, 0.8333, 0.4776], ["C", 0.5, 0.3333, 0.4776], ["C", 0.6667, 0.6667, 0.4776], ["C", 0.8333, 0.0, 0.4776], ["C", 0.6667, 0.1667, 0.4776], ["C", 0.8333, 0.5, 0.4776], ["C", 0.0, 0.8333, 0.4776], ["C", 0.0, 0.3333, 0.4776], ["Si", 0.1667, 0.6667, 0.4362], ["Si", 0.3333, 0.0, 0.4362], ["Si", 0.1667, 0.1667, 0.4362], ["Si", 0.3333, 0.5, 0.4362], ["Si", 0.5, 0.8333, 0.4362], ["Si", 0.5, 0.3333, 0.4362], ["Si", 0.6667, 0.6667, 0.4362], ["Si", 0.8333, 0.0, 0.4362], ["Si", 0.6667, 0.1667, 0.4362], ["Si", 0.8333, 0.5, 0.4362], ["Si", 0.0, 0.8333, 0.4362], ["Si", 0.0, 0.3333, 0.4362], ["C", 1.0, 0.5, 0.4225], ["C", 0.1667, 0.8333, 0.4225], ["C", 0.0, 0.0, 0.4225], ["C", 0.1667, 0.3333, 0.4225], ["C", 0.3333, 0.6667, 0.4225], ["C", 0.3333, 0.1667, 0.4225], ["C", 0.5, 0.5, 0.4225], ["C", 0.6667, 0.8333, 0.4225], ["C", 0.5, 1.0, 0.4225], ["C", 0.6667, 0.3333, 0.4225], ["C", 0.8333, 0.6667, 0.4225], ["C", 0.8333, 0.1667, 0.4225], ["Si", 1.0, 0.5, 0.3808], ["Si", 0.1667, 0.8333, 0.3808], ["Si", 0.0, 0.0, 0.3808], ["Si", 0.1667, 0.3333, 0.3808], ["Si", 0.3333, 0.6667, 0.3808], ["Si", 0.3333, 0.1667, 0.3808], ["Si", 0.5, 0.5, 0.3808], ["Si", 0.6667, 0.8333, 0.3808], ["Si", 0.5, 1.0, 0.3808], ["Si", 0.6667, 0.3333, 0.3808], ["Si", 0.8333, 0.6667, 0.3808], ["Si", 0.8333, 0.1667, 0.3808], ["C", 0.1667, 0.6667, 0.367], ["C", 0.3333, 0.0, 0.367], ["C", 0.1667, 0.1667, 0.367], ["C", 0.3333, 0.5, 0.367], ["C", 0.5, 0.8333, 0.367], ["C", 0.5, 0.3333, 0.367], ["C", 0.6667, 0.6667, 0.367], ["C", 0.8333, 0.0, 0.367], ["C", 0.6667, 0.1667, 0.367], ["C", 0.8333, 0.5, 0.367], ["C", 0.0, 0.8333, 0.367], ["C", 0.0, 0.3333, 0.367], ["H", 0.1667, 0.6667, 0.3435], ["H", 0.3333, 0.0, 0.3435], ["H", 0.1667, 0.1667, 0.3435], ["H", 0.3333, 0.5, 0.3435], ["H", 0.5, 0.8333, 0.3435], ["H", 0.5, 0.3333, 0.3435], ["H", 0.6667, 0.6667, 0.3435], ["H", 0.8333, 0.0, 0.3435], ["H", 0.6667, 0.1667, 0.3435], ["H", 0.8333, 0.5, 0.3435], ["H", 0.0, 0.8333, 0.3435], ["H", 0.0, 0.3333, 0.3435], ["Si", 0.9994, 0.5022, 0.9991], ["Si", 0.1667, 0.8308, 0.0001], ["Si", 0.9948, 0.9969, 0.9994], ["Si", 0.1637, 0.3284, 0.9979], ["Si", 0.3278, 0.6657, 0.0014], ["Si", 0.3267, 0.1614, 0.998], ["Si", 0.4971, 0.5012, 0.9966], ["Si", 0.6617, 0.8309, 0.0003], ["Si", 0.4975, 0.9967, 0.0039], ["Si", 0.6619, 0.331, 0.0001], ["Si", 0.8333, 0.6654, 0.9996], ["Si", 0.8331, 0.1686, 1.0], ["C", 0.1644, 0.6663, 0.0149], ["C", 0.3304, 0.999, 0.0138], ["C", 0.1631, 0.1632, 0.0128], ["C", 0.3299, 0.4974, 0.0125], ["C", 0.4973, 0.83, 0.0153], ["C", 0.4948, 0.3319, 0.0118], ["C", 0.6657, 0.6655, 0.0127], ["C", 0.8292, 0.9994, 0.013], ["C", 0.6663, 0.1671, 0.0145], ["C", 0.829, 0.4974, 0.0133], ["C", 0.9994, 0.8324, 0.0133], ["C", 0.9996, 0.3331, 0.0129], ["Si", 0.1661, 0.6664, 0.0556], ["Si", 0.3319, 0.9998, 0.0554], ["Si", 0.1663, 0.1662, 0.0547], ["Si", 0.3325, 0.4989, 0.0545], ["Si", 0.4997, 0.8322, 0.0561], ["Si", 0.4987, 0.3335, 0.0543], ["Si", 0.6663, 0.6659, 0.0547], ["Si", 0.8325, 0.9999, 0.055], ["Si", 0.6674, 0.1674, 0.0558], ["Si", 0.8324, 0.4995, 0.055], ["Si", 0.0001, 0.8331, 0.055], ["Si", 0.0003, 0.3334, 0.0547], ["C", 0.1667, 0.5, 0.069], ["C", 0.3333, 0.8333, 0.069], ["C", 0.1667, 1.0, 0.069], ["C", 0.3333, 0.3333, 0.069], ["C", 0.5, 0.6667, 0.069], ["C", 0.5, 0.1667, 0.069], ["C", 0.6667, 0.5, 0.069], ["C", 0.8333, 0.8333, 0.069], ["C", 0.6667, 1.0, 0.069], ["C", 0.8333, 0.3333, 0.069], ["C", 0.0, 0.6667, 0.069], ["C", 0.0, 0.1667, 0.069], ["Si", 0.1667, 0.5, 0.1106], ["Si", 0.3333, 0.8333, 0.1106], ["Si", 0.1667, 1.0, 0.1106], ["Si", 0.3333, 0.3333, 0.1106], ["Si", 0.5, 0.6667, 0.1106], ["Si", 0.5, 0.1667, 0.1106], ["Si", 0.6667, 0.5, 0.1106], ["Si", 0.8333, 0.8333, 0.1106], ["Si", 0.6667, 1.0, 0.1106], ["Si", 0.8333, 0.3333, 0.1106], ["Si", 0.0, 0.6667, 0.1106], ["Si", 0.0, 0.1667, 0.1106], ["C", 0.1667, 0.6667, 0.1245], ["C", 0.3333, 0.0, 0.1245], ["C", 0.1667, 0.1667, 0.1245], ["C", 0.3333, 0.5, 0.1245], ["C", 0.5, 0.8333, 0.1245], ["C", 0.5, 0.3333, 0.1245], ["C", 0.6667, 0.6667, 0.1245], ["C", 0.8333, 0.0, 0.1245], ["C", 0.6667, 0.1667, 0.1245], ["C", 0.8333, 0.5, 0.1245], ["C", 0.0, 0.8333, 0.1245], ["C", 0.0, 0.3333, 0.1245], ["Si", 0.1667, 0.6667, 0.166], ["Si", 0.3333, 0.0, 0.166], ["Si", 0.1667, 0.1667, 0.166], ["Si", 0.3333, 0.5, 0.166], ["Si", 0.5, 0.8333, 0.166], ["Si", 0.5, 0.3333, 0.166], ["Si", 0.6667, 0.6667, 0.166], ["Si", 0.8333, 0.0, 0.166], ["Si", 0.6667, 0.1667, 0.166], ["Si", 0.8333, 0.5, 0.166], ["Si", 0.0, 0.8333, 0.166], ["Si", 0.0, 0.3333, 0.166], ["C", 1.0, 0.5, 0.1797], ["C", 0.1667, 0.8333, 0.1797], ["C", 0.0, 0.0, 0.1797], ["C", 0.1667, 0.3333, 0.1797], ["C", 0.3333, 0.6667, 0.1797], ["C", 0.3333, 0.1667, 0.1797], ["C", 0.5, 0.5, 0.1797], ["C", 0.6667, 0.8333, 0.1797], ["C", 0.5, 1.0, 0.1797], ["C", 0.6667, 0.3333, 0.1797], ["C", 0.8333, 0.6667, 0.1797], ["C", 0.8333, 0.1667, 0.1797], ["Si", 1.0, 0.5, 0.2213], ["Si", 0.1667, 0.8333, 0.2213], ["Si", 0.0, 0.0, 0.2213], ["Si", 0.1667, 0.3333, 0.2213], ["Si", 0.3333, 0.6667, 0.2213], ["Si", 0.3333, 0.1667, 0.2213], ["Si", 0.5, 0.5, 0.2213], ["Si", 0.6667, 0.8333, 0.2213], ["Si", 0.5, 1.0, 0.2213], ["Si", 0.6667, 0.3333, 0.2213], ["Si", 0.8333, 0.6667, 0.2213], ["Si", 0.8333, 0.1667, 0.2213], ["C", 0.1667, 0.6667, 0.2352], ["C", 0.3333, 0.0, 0.2352], ["C", 0.1667, 0.1667, 0.2352], ["C", 0.3333, 0.5, 0.2352], ["C", 0.5, 0.8333, 0.2352], ["C", 0.5, 0.3333, 0.2352], ["C", 0.6667, 0.6667, 0.2352], ["C", 0.8333, 0.0, 0.2352], ["C", 0.6667, 0.1667, 0.2352], ["C", 0.8333, 0.5, 0.2352], ["C", 0.0, 0.8333, 0.2352], ["C", 0.0, 0.3333, 0.2352], ["H", 0.1667, 0.6667, 0.2587], ["H", 0.3333, 0.0, 0.2587], ["H", 0.1667, 0.1667, 0.2587], ["H", 0.3333, 0.5, 0.2587], ["H", 0.5, 0.8333, 0.2587], ["H", 0.5, 0.3333, 0.2587], ["H", 0.6667, 0.6667, 0.2587], ["H", 0.8333, 0.0, 0.2587], ["H", 0.6667, 0.1667, 0.2587], ["H", 0.8333, 0.5, 0.2587], ["H", 0.0, 0.8333, 0.2587], ["H", 0.0, 0.3333, 0.2587], ["Al", 0.4347, 0.0972, 0.7797], ["O", 0.6703, 0.831, 0.6404], ["O", 0.7008, 0.9221, 0.8545], ["O", 0.0085, 0.0053, 0.6383], ["O", 0.8377, 0.5289, 0.8562], ["Al", 0.3618, 0.312, 0.8089], ["Y", 0.7257, 0.103, 0.8811], ["N", 0.0054, 0.5206, 0.9625], ["O", 0.9106, 0.2746, 0.837], ["O", 0.1842, 0.3722, 0.7022], ["O", 0.6555, 0.427, 0.9016], ["O", 0.6448, 0.8181, 0.9636], ["Y", 0.0219, 0.3696, 0.9353], ["O", 0.8937, 0.021, 0.9016], ["O", 0.2805, 0.624, 0.7604], ["Y", 0.1287, 0.0883, 0.9259], ["Y", 0.466, 0.8736, 0.7379], ["O", 0.1295, 0.3514, 0.8888], ["O", 0.1944, 0.8643, 0.832], ["O", 0.0381, 0.758, 0.775], ["O", 0.9721, 0.8909, 0.85], ["O", 0.4982, 0.7219, 0.7097], ["Y", 0.4835, 0.3306, 0.9329], ["Y", 0.6341, 0.9521, 0.8096], ["O", 0.4196, 0.7869, 0.8241], ["Y", 0.041, 0.3432, 0.6629], ["O", 0.9573, 0.784, 0.7047], ["Y", 0.0141, 0.2307, 0.7993], ["O", 0.4566, 0.7376, 0.9141], ["O", 0.3312, 0.1292, 0.8072], ["O", 0.4533, 0.4031, 0.7183], ["Al", 0.652, 0.1504, 0.9511], ["Y", 0.0749, 0.9409, 0.8055], ["Y", 0.0174, 0.6654, 0.67], ["O", 0.0149, 0.5688, 0.7127], ["Y", 0.4879, 0.589, 0.7487], ["O", 0.0808, 0.0262, 0.7588], ["Y", 0.8615, 0.8707, 0.6702], ["O", 0.9855, 0.597, 0.9095], ["O", 0.2172, 0.0935, 0.6988], ["Al", 0.2654, 0.3263, 0.8711], ["N", 0.5164, 0.0127, 0.6434], ["Al", 0.4776, 0.6666, 0.9474], ["O", 0.1716, 0.8237, 0.9635], ["O", 0.6027, 0.8322, 0.7687], ["Al", 0.8272, 0.4656, 0.8926], ["O", 0.8514, 0.6744, 0.963], ["O", 0.5447, 0.4013, 0.8221], ["Al", 0.8265, 0.1365, 0.7181], ["Al", 0.5286, 0.2868, 0.7215], ["Al", 0.8393, 0.8995, 0.8702], ["N", 0.9568, 0.474, 0.6411], ["Y", 0.6202, 0.5338, 0.8635], ["O", 0.3302, 0.9102, 0.7704], ["Y", 0.864, 0.5847, 0.7466], ["O", 0.1361, 0.5741, 0.8525], ["N", 0.496, 0.5132, 0.9586], ["O", 0.6462, 0.3051, 0.9633], ["O", 0.5957, 0.147, 0.8516], ["Al", 0.7517, 0.2492, 0.7589], ["O", 0.8229, 0.1793, 0.9627], ["Y", 0.7016, 0.2361, 0.6593], ["Y", 0.3688, 0.0659, 0.8581], ["Y", 0.3656, 0.8708, 0.9318], ["O", 0.5079, 0.0009, 0.9681], ["Y", 0.3291, 0.0218, 0.6674], ["O", 0.6514, 0.0885, 0.7297], ["Y", 0.8132, 0.8194, 0.9328], ["O", 0.3007, 0.8647, 0.8861], ["O", 0.1706, 0.8354, 0.6391], ["O", 0.3443, 0.1842, 0.6364], ["Y", 0.2175, 0.7175, 0.7996], ["O", 0.7191, 0.6661, 0.7531], ["N", 0.929, 0.2271, 0.7522], ["O", 0.1514, 0.3112, 0.9618], ["O", 0.8506, 0.6838, 0.6406], ["N", 0.6217, 0.1479, 0.789], ["O", 0.8801, 0.4257, 0.7806], ["O", 0.8809, 0.0024, 0.7998], ["Y", 0.3679, 0.3488, 0.6698], ["O", 0.1974, 0.3309, 0.6366], ["Y", 0.1652, 0.9044, 0.7323], ["O", 0.9783, 0.9896, 0.9637], ["Y", 0.4783, 0.7982, 0.6665], ["O", 0.2113, 0.2745, 0.8329], ["O", 0.3165, 0.1514, 0.9615], ["Y", 0.7336, 0.3404, 0.8204], ["O", 0.8471, 0.1666, 0.6378], ["O", 0.5824, 0.0889, 0.9165], ["O", 0.6975, 0.3595, 0.7375], ["O", 0.0356, 0.8542, 0.9174], ["O", 0.5103, 0.5005, 0.6387], ["Al", 0.0259, 0.3939, 0.8644], ["Y", 0.0555, 0.7555, 0.8712], ["O", 0.3078, 0.366, 0.7765], ["Y", 0.3681, 0.6948, 0.8672], ["O", 0.3984, 0.157, 0.7459], ["Y", 0.8287, 0.9015, 0.7534], ["O", 0.8347, 0.9842, 0.7077], ["O", 0.8579, 0.2644, 0.6916], ["O", 0.7471, 0.7307, 0.8884], ["O", 0.3139, 0.6468, 0.6391], ["N", 0.3149, 0.2073, 0.892], ["O", 0.3114, 0.8612, 0.7008], ["Al", 0.0082, 0.6816, 0.9449], ["O", 0.4086, 0.5097, 0.8675], ["Y", 0.2207, 0.2277, 0.735], ["Y", 0.0981, 0.46, 0.7356], ["O", 0.3392, 0.6823, 0.9653], ["O", 0.8786, 0.3324, 0.8928], ["O", 0.526, 0.2439, 0.6839]]}, "definitions": "The barrier for holes is the channel's valence edge less the insulator's, and that for electrons is the insulator's conduction edge less the channel's. By our own rule, the glass's valence edge passes over one filled level for every 20 anions, which in oxides usually puts it 0.2 to 0.7 eV under the highest, and with nitrogen can put it further. Its conduction edge passes over up to as many empty levels that are spread over fewer than ten atoms.", "run_times": ["r²SCAN and HSE06 on the channel's crystal (8 atoms): 8 s on 16 vCPUs (Intel Xeon).", "melt, quench and vibrations of the glass with PET-MAD, 6 runs (107 atoms): 1,390 to 1,645 s each on 4 vCPUs (AMD EPYC).", "r²SCAN relaxation of the glass in the DFT code, 6 runs (107 atoms): 167 to 929 s each on 16 vCPUs (Intel Xeon).", "levels of the glass in the DFT code, once with HSE06 and twice with dielectric-dependent PBE0, 6 runs (107 atoms): 273 to 462 s each on 16 vCPUs (Intel Xeon).", "melt and quench of the insulator on the channel with PET-MAD, 10 runs (279 atoms): 945 to 4,989 s each on 16 vCPUs (AMD EPYC).", "r²SCAN relaxation of the stack in the DFT code, 10 runs (375 atoms): 290 to 683 s each on 16 vCPUs (Intel Xeon)."]}